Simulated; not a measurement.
{"formula": "Zr2AlSi2", "space_group": "Immm", "property": "orbital make-up of the electronic states", "method": {"name": "r²SCAN, with Löwdin's projections of the states", "program": "our DFT code", "known_error": "In our tests on 61 crystals, our DFT code and VASP agreed within 0.05 eV on a centre and 1 point on a share nine times in ten, but another choice of orbitals often changes a share by 10 to 60% of itself, and typically moves a centre by 0.1 eV, or by 0.3 for an early metal's d and 0.7 for a metal's p."}, "notes": ["Our DFT code projects the states on free atoms' orbitals, made orthogonal by Löwdin's method, and our own script averages over energy, so counts and shares are approximate.", "A shell's centre is the mean energy of the middle 80% of its filled states, over all its element's atoms, and its marks are the means around their 10% and 90% points. Its count includes its share of the bonds, so a formally empty shell has one too.", "Energies are from the Fermi level, and states are counted down to −17 eV. A shell may have gaps between its marks, so its centre is a mean and needn't be a level. Weight in a distant band can pull a mark far out, and the centre too.", "Densities of states are of both spins, and are converged to about 5%, except beside narrow peaks and in dips. Those at the Fermi level are averaged over about 0.1 eV, so beside a steep edge they take in its tail.", "The rest of the states lies in shells that aren't named, such as most elements' outer s, or in no orbital, as between the atoms. Most metals' empty p shells aren't projected on, so their neighbours' counts and shares take in part of that weight."], "values": {"filled_shells": {"Zr 4d": {"electrons_per_atom": 3.3, "centre_eV": -2.6, "lower_mark_eV": -6.7, "upper_mark_eV": -0.6}, "Al 3p": {"electrons_per_atom": 2.2, "centre_eV": -4.49, "lower_mark_eV": -9.9, "upper_mark_eV": -1.7}, "Si 3p": {"electrons_per_atom": 2.9, "centre_eV": -4.07, "lower_mark_eV": -7.8, "upper_mark_eV": -2.0}}, "states_at_the_fermi_level_per_eV_per_atom": 0.41, "mean_states_per_eV_per_atom_in_ranges_from_the_fermi_level": {"−1.5 to 0 eV": 0.28, "−0.3 to 0 eV": 0.37, "0 to 0.3 eV": 0.49, "0 to 1.5 eV": 0.51}, "shares_at_the_fermi_level_percent": {"Zr 4d": 73, "Si 3p": 12, "Al 3p": 5, "the rest": 9}, "states_at_the_fermi_level_per_eV_per_atom_of_its_element": {"Zr 4d": 0.74, "Al 3p": 0.11, "Si 3p": 0.13}}, "structure": {"cell": {"a": 3.873, "b": 5.6, "c": 7.916}, "sites": [["Zr", "4i", 0, 0, 0.2909], ["Al", "2b", 0, 0.5, 0.5], ["Si", "4g", 0, 0.2872, 0]], "relaxed_in": "r²SCAN", "starting_structure": "a calculated one, made by putting other elements into a structure from the Materials Project or the Crystallography Open Database and relaxing it with the learned potential PET-OMat"}, "ground_state": {"method": "r²SCAN", "program": "our DFT code", "energy_above_hull_meV_per_atom": 4, "magnetic_order": "none"}, "notes_on_the_results": {"notes": ["Within 1.5 eV of the Fermi level the density of states, per eV and atom and averaged over about 0.1 eV, is highest (0.60) at +1.15 eV. Within 1.5 eV of the Fermi level it is lowest (0.20) at −0.90 eV."]}, "run_times": {"this_property": ["Our DFT code, r²SCAN single point with density of states (5 atoms, 11×11×11 k-mesh, 21×21×21 k-mesh for the density of states): 17 s on 16 vCPUs (AMD EPYC)."]}}